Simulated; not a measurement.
{"formula": "SrPt2Ga2", "space_group": "I4/mmm", "property": "orbital make-up of the electronic states", "method": {"name": "r²SCAN, with Löwdin's projections of the states", "program": "our DFT code", "known_error": "In our tests on 61 crystals, our DFT code and VASP agreed within 0.05 eV on a centre and 1 point on a share nine times in ten, but another choice of orbitals often changes a share by 10 to 60% of itself, and typically moves a centre by 0.1 eV, or by 0.3 for an early metal's d and 0.7 for a metal's p."}, "notes": ["Our DFT code projects the states on free atoms' orbitals, made orthogonal by Löwdin's method, and our own script averages over energy, so counts and shares are approximate.", "A shell's centre is the mean energy of the middle 80% of its filled states, over all its element's atoms, and its marks are the means around their 10% and 90% points. Its count includes its share of the bonds, so a formally empty shell has one too.", "Energies are from the Fermi level, and states are counted down to −12 eV, or −17 for Ga 4s and Ga 4p. A shell may have gaps between its marks, so its centre is a mean and needn't be a level. Weight in a distant band can pull a mark far out, and the centre too.", "Densities of states are of both spins, and are converged to about 5%, except beside narrow peaks and in dips. Those at the Fermi level are averaged over about 0.1 eV, so beside a steep edge they take in its tail.", "The rest of the states lies in shells that aren't named, such as most elements' outer s, or in no orbital, as between the atoms. Most metals' empty p shells aren't projected on, so their neighbours' counts and shares take in part of that weight.", "The empty d shell of Sr is projected on for the shares, and not for the counts.", "The d shell of Sr is wide enough to take in part of the neighbours' states, so its weight at the Fermi level can be too high.", "These states are calculated without spin–orbit coupling, which would split Pt 5d."], "caution": "The crystal's structure or ground state is in some doubt; see the notes after the results.", "values": {"filled_shells": {"Pt 5d": {"electrons_per_atom": 9.1, "centre_eV": -3.48, "lower_mark_eV": -4.9, "upper_mark_eV": -1.9}, "Ga 4s": {"electrons_per_atom": 1.3, "centre_eV": -6.63, "lower_mark_eV": -9.3, "upper_mark_eV": -1.3}, "Ga 4p": {"electrons_per_atom": 2.2, "centre_eV": -3.66, "lower_mark_eV": -7.5, "upper_mark_eV": -0.4}}, "states_at_the_fermi_level_per_eV_per_atom": 0.47, "mean_states_per_eV_per_atom_in_ranges_from_the_fermi_level": {"−1.5 to 0 eV": 0.42, "−0.3 to 0 eV": 0.45, "0 to 0.3 eV": 0.47, "0 to 1.5 eV": 0.42}, "shares_at_the_fermi_level_percent": {"Ga 4p": 40, "Pt 5d": 25, "Sr 4d": 15, "Ga 4s": 7, "the rest": 12}, "states_at_the_fermi_level_per_eV_per_atom_of_its_element": {"Sr 4d": 0.36, "Pt 5d": 0.3, "Ga 4s": 0.084, "Ga 4p": 0.47}}, "structure": {"cell": {"a": 4.302, "c": 10.844}, "sites": [["Sr", "2a", 0, 0, 0], ["Pt", "4e", 0, 0, 0.3739], ["Ga", "4d", 0, 0.5, 0.25]], "relaxed_in": "r²SCAN", "starting_structure": "a calculated one from the Alexandria database"}, "ground_state": {"method": "r²SCAN", "program": "our DFT code", "energy_above_hull_meV_per_atom": 35, "magnetic_order": "none"}, "notes_on_the_results": {"notes": ["Within 1.5 eV of the Fermi level the density of states, per eV and atom and averaged over about 0.1 eV, is highest (0.49) at −0.55 eV. Within 1.5 eV of the Fermi level it is lowest (0.32) at +1.45 eV.", "The remaining notes are on the crystal's structure and ground state.", "The crystal lies 35 meV per atom above another structure of this formula, one from Alexandria in space group P4/nmm."]}, "run_times": {"this_property": ["Our DFT code, r²SCAN single point with density of states, 2 runs (5 atoms, 9×9×9 k-mesh, 17×17×17 k-mesh for the density of states): 38 to 39 s each on 4 vCPUs (AMD EPYC).", "Of these, the runs added for the analysis of the shells (methods run: r²SCAN) used 2.5 vCPU-minutes.", "Of these, the runs added for the analysis of the Fermi level (methods run: r²SCAN) used 2.6 vCPU-minutes.", "A calculation may also rest on runs that weren't added for it."]}}